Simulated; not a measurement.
{"material": "amorphous In₆₄Zn₃₆ oxide", "nominal_atomic_percent": {"In": 27.59, "O": 56.9, "Zn": 15.52}, "how_its_cells_were_made": "The learned potential PET-MAD-S 1.6 cooled 6 melts of about 101 atoms (starting temperature 3200 to 3600 K) at 70 to 80 K/ps, with its pressure corrected to DFT's, to 45% of their starting temperature, and then to 300 K in a few ps. VASP, in r²SCAN+rVV10 without spin, then relaxed each glass's atoms and volume at 0 K. Springs kept the hot anions from pairing. So fast a quench leaves more disorder than a real glass has, and the composition may really crystallise or unmix.", "cell": "Number 4 of 6. One cell's values scatter about the glass's.", "atoms_in_the_cell": {"In": 28, "O": 58, "Zn": 16}, "structure": {"method": "A learned potential's quench, last relaxed in r²SCAN+rVV10 by our DFT code.", "cubic_cell_side_angstrom": 11.005, "positions_angstrom": {"In": [[5.39, 5.9, 5.62], [7.27, 6.79, 0.1], [10.37, 10.19, 8.25], [9.05, 7.85, 5.59], [7.16, 10.38, 10.76], [1.64, 4.01, 9.24], [7.25, 6.07, 3.06], [9.18, 9.5, 2.62], [10.36, 4.95, 4.91], [5.61, 0.14, 7.71], [7.41, 3.33, 6.01], [3.85, 3.44, 6.97], [9.83, 0.98, 0.37], [6.79, 8.18, 8.25], [0.63, 1.5, 3.26], [9.95, 7.94, 10.92], [6.83, 3.16, 0.6], [8.39, 1.89, 8.8], [2.62, 4.21, 4.02], [1.93, 0.47, 10.58], [4.12, 5.32, 0.55], [0.09, 2.24, 6.5], [4.25, 9.15, 0.22], [3.4, 8.53, 6.62], [9.1, 5.35, 8.33], [1.38, 9.16, 1.93], [3.32, 0.37, 4.63], [8.32, 0.06, 5.68]], "O": [[5.87, 4.35, 7.03], [9.63, 1.03, 7.17], [6.0, 9.52, 1.35], [6.7, 1.43, 10.24], [2.45, 2.57, 2.83], [5.75, 7.28, 3.97], [1.39, 0.63, 5.75], [5.09, 7.4, 7.07], [1.13, 0.15, 8.69], [10.96, 8.65, 3.6], [1.79, 10.75, 3.31], [9.35, 3.95, 6.57], [10.92, 6.72, 5.98], [3.85, 10.51, 6.58], [6.06, 2.1, 2.21], [5.54, 9.68, 9.36], [8.79, 6.15, 4.37], [9.89, 0.41, 3.84], [8.34, 7.57, 1.8], [3.44, 5.12, 5.63], [0.33, 3.13, 4.62], [0.93, 5.56, 3.58], [8.0, 8.51, 10.1], [3.38, 8.62, 2.07], [8.19, 6.91, 7.28], [10.2, 2.57, 9.9], [3.74, 7.13, 10.59], [9.17, 5.93, 10.52], [2.54, 2.39, 10.24], [5.1, 3.73, 10.6], [2.41, 7.61, 8.16], [0.79, 7.34, 0.75], [7.93, 9.3, 4.32], [7.51, 1.76, 4.6], [0.69, 1.4, 1.13], [9.01, 11.0, 9.67], [6.4, 5.31, 1.31], [7.13, 9.87, 7.01], [0.16, 5.26, 8.57], [10.02, 9.58, 6.25], [2.17, 9.51, 10.88], [6.44, 4.45, 4.37], [6.13, 6.44, 9.41], [1.98, 4.72, 0.3], [2.77, 8.06, 4.78], [3.46, 5.54, 2.52], [7.02, 1.64, 7.23], [4.04, 2.38, 5.08], [10.49, 9.77, 0.96], [4.22, 1.63, 8.16], [4.04, 0.4, 0.32], [8.8, 2.92, 1.35], [1.79, 2.89, 7.41], [5.1, 10.83, 3.76], [3.55, 4.75, 8.63], [8.25, 0.12, 1.52], [10.87, 8.29, 9.05], [7.83, 3.92, 9.3]], "Zn": [[8.09, 1.59, 2.8], [5.59, 2.57, 3.97], [5.09, 0.41, 1.93], [4.55, 1.88, 10.09], [2.47, 0.81, 7.52], [2.1, 2.93, 1.03], [5.95, 4.52, 8.96], [1.06, 7.31, 4.51], [0.62, 6.95, 7.75], [4.11, 6.58, 8.72], [1.4, 5.87, 1.74], [1.78, 7.82, 10.05], [9.54, 4.08, 10.88], [6.1, 9.21, 3.45], [3.86, 7.31, 3.31], [0.32, 10.19, 4.85]]}}, "density": {"method": "The volume that VASP's r²SCAN+rVV10 gave after the learned potential's quench.", "known_error": "It was 4% from the measured density (root mean square) in 45 oxide glasses and dense films.", "g_per_cm3": 6.46}, "thermal_conductivity": {"method": "Calculated by the harmonic theory of Allen and Feldman, in r²SCAN+rVV10 without spin, by our plane-wave PAW DFT code. That relaxed the cell's atoms again at its volume, to 0.003 eV/Å, and found its force constants by perturbation theory, at 500 eV and Γ. They were interpolated to 4×4×4 wavevectors, with the long-ranged forces of the Born charges. A mode's diffusivity sums its couplings to the others by the heat flux, and we gave that sum's delta function a Gaussian's standard deviation of 0.89 meV, which is four spacings of the lower half of the modes. The modes have Bose–Einstein statistics, and the structure is frozen at every temperature. Anharmonicity, the long free paths of sound waves, any electrons' heat and a film's interfaces are left out.", "known_error": "It usually reads low, and it failed its check on films. For about 55 bulk oxide glasses at room temperature, it gave a median 0.8 of the measured value, and 0.65 to 1.1 for eight in ten. About a quarter of those were measured as diffusivities, which we multiplied by our own heat capacities. For 19 oxide and nitride films the median was 0.8 too, but that range was 0.5 to 1.6, and it predicted the changes between one laboratory's films no better than assuming none. In–Zn and In–Ga–Zn oxides read 0.45 to 0.75, and no oxide of Hf or Zr could be checked. Other temperatures are nearly unchecked, and the cold values can be much lower still, as Si₃N₄'s was at 100 K.", "at_300_k_w_per_m_k": 0.799, "along_x_y_and_z_at_300_k_w_per_m_k": [0.751, 0.82, 0.826], "by_temperature_w_per_m_k": {"100 K": 0.472, "150 K": 0.608, "200 K": 0.699, "250 K": 0.758, "300 K": 0.799, "400 K": 0.846, "500 K": 0.872, "600 K": 0.886}}, "dielectric_response": {"method": "Perturbation theory in r²SCAN+rVV10 by our DFT code, on a shifted 2×2×2 mesh, with the ions' part from the harmonic modes at Γ. One soft mode can dominate that part in a cell.", "known_error": "These weren't themselves checked against measurements. In 356 oxide cells both constants were a median 2% above those of a method in VASP, whose static constant erred by about 25% against measured oxides. That one was 1.6 to 1.8 times too high for five of nine films with much La or Zr, and only 0.4 to 0.6 of the four highest measured constants, those of Nb₂O₅, SrTa₂O₆, LaLuO₃ and a bismuth borate.", "electronic_dielectric_constant": 4.57, "static_dielectric_constant": 15.4, "mean_born_charges_e": {"In": 3.22, "O": -2.14, "Zn": 2.12}}, "run_times": ["r²SCAN+rVV10 relaxation, perturbation theory with a field and Allen–Feldman sums in our DFT code (102 atoms): 729 s on 16 vCPUs (AMD EPYC)."]}